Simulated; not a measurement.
{"formula": "Tl2GaF8", "space_group": "C2/m", "property": "electric field gradients and quadrupole couplings", "method": {"name": "r²SCAN", "program": "dft", "known_error": "In our tests on 74 crystals, 83 quadrupole couplings of various elements lay typically 10% from the measured ones, and within 25% four times in five, though small ones can be far off."}, "notes": ["The gradients are for atoms at rest. Vzz is the tensor's principal value of largest size. A coupling is the size of eQVzz/h, for the isotope's tabulated quadrupole moment Q (Stone, IAEA, INDC(NDS)-0833, 2021). A site's number counts its element's sites in the structure's order.", "Spin–orbit coupling is left out, which can move the gradients at and beside Tl. In our tests it moved some heavy elements' by next to nothing, and Bi's in Bi₂Se₃ by over half.", "We haven't compared a gradient at Tl with measurement, so the known error doesn't cover it."], "caution": "Some of these results are doubtful; see the notes after them.", "structure": {"cell": {"a": 9.418, "b": 7.208, "c": 4.581, "beta": 109.12}, "sites": [["Tl", "4i", 0.3319, 0, 0.6356], ["Ga", "2a", 0, 0, 0], ["F", "4i", 0.1215, 0, 0.7573], ["F", "4i", 0.4113, 0, 0.1984], ["F", "8j", 0.1339, 0.1825, 0.256]], "relaxed_in": "r²SCAN", "starting_structure": "a calculated one from the Alexandria database"}, "values": {"sites": {"Tl": {"Vzz_1e21_V_per_m2": -11.5, "asymmetry": 0.07}, "Ga": {"Vzz_1e21_V_per_m2": -5.55, "asymmetry": 0.18, "Vzz_axis": "towards a neighbouring F", "isotope": "69Ga", "quadrupole_coupling_size_MHz": 22.9, "highest_NQR_line_MHz": 11.5}, "F1": {"Vzz_1e21_V_per_m2": 16.5, "asymmetry": 0.04}, "F2": {"Vzz_1e21_V_per_m2": -10.4, "asymmetry": 0.4}, "F3": {"Vzz_1e21_V_per_m2": -10.1, "asymmetry": 0.92}}}, "ground_state": {"method": "r²SCAN", "program": "dft", "energy_above_hull_meV_per_atom": 66, "magnetic_order": "none"}, "notes_on_the_results": {"notes": ["By Löwdin's projections, Ga's p orbital along the axis of Vzz holds 0.37 electrons, and the two across it 0.36 each on average. These counts move charge from anions to cations, so they compare only between sites with like neighbours, and to about 0.03 electron. In our tests an imbalance of under 0.2 electron followed the gradient poorly.", "At Tl, F1, F2 and F3, a coarser mesh of k-points may change the gradient by up to a quarter, or by 0.04 × 10²¹ V/m² where it is small.", "Where the asymmetry is near 1, Vzz's sign and axis say little.", "The remaining notes are on the crystal's structure and ground state.", "The ground state's Fermi level lies about 1.9 eV above a gap of about 1.6 eV, with 1 electron between them for every 11 atoms.", "In our runs, under 1% of the halogen-rich crystals that began from a measured structure were metals without moments. So the real crystal may distort, split its valences or take moments, and have a gap, though HSE06 seldom opened one in such a metal's own structure."]}, "run_times": {"this_property": ["r²SCAN single point with electric field gradients, 2 runs (11 atoms): 10 s (1,344 k-points) and 15 s (660 k-points) on 16 vCPUs.", "r²SCAN single point (11 atoms, 660 k-points): 9 s on 16 vCPUs (AMD EPYC).", "Together these used 9.1 vCPU-minutes."]}}